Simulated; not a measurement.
{"material": "amorphous SiO₂/largely crystalline HfO₂ with an oxide layer of 75% Ge and 25% B", "family": "dipole layers between amorphous silica and largely crystalline hafnia", "design": {"dopant": "Ge", "codopant": "B", "share": 25}, "added_cations_1e14_per_cm2": {"B": 1.81, "Ge": 5.44}, "method": "Learned potentials made this structure. NEP89 quenched the two films, and PET-MAD relaxed them, and then, with every mass set to 25 u, melted the middle of the stack at 5000 K, held it at 3200 K for 4.5 ps, cooled it to 1400 K in 9 ps and then to 100 K, and relaxed it. r²SCAN at 500 eV (PAW, Γ point, dipole correction) then relaxed it for up to 12 steps, towards 0.12 eV/Å. Atoms tagged 0 stayed where the potentials put them, and those tagged 2 moved as one body. The undoped stacks' and crystalline oxides' values were calculated beforehand in the DFT code, with the same PAW files. A threshold shift is the vacuum step of a blank, which is the same stack with a layer of HfO₂, less this stack's.", "check_against_measurements": "This method missed its check: for six elements, differences between mean shifts were 0.32 V off, where 0.25 was allowed and predicting no change gives 0.44. That supports a large change's direction, and not its size. The other quantities are unchecked. No measured shift was compared for B. No measured shift was compared for Ge.", "limits": "There is no silicon channel, gate metal or fixed charge, and the layer was put at the interface by hand. The potentials have no explicit long-range electrostatics. PET-MAD's energies favour large dipoles more than r²SCAN's do, so it probably exaggerates differences between layers. The slab's free faces can set its gap. The melt's height is fixed by an assumed volume for each oxide, which the added thickness mostly repeats.", "note": "This is one small glass. Its step scatters from glass to glass by 0.6 to 1.2 V, depending on the layer, so only the mean of many is a prediction. A state's shares are as the DFT code divides it among the atoms, and another division would give other shares.", "zero_of_the_shifts": "The blank only adds HfO₂ to HfO₂, which should shift nothing, yet its vacuum step lies 0.26 ± 0.05 V from that of the stack with no layer, for an unknown cause. So the zero of these shifts is unsure by about that much, and those from the blank were mostly more negative than the measured ones. This layer's mean shift is negative from the blank and positive from the stack with no layer, so the calculation doesn't show which way it moves a threshold.", "threshold_shift_of_all_cells_V": {"mean": -0.161, "standard_error": 0.087, "cells": 124, "mean_from_the_stack_with_no_layer": 0.099}, "r2SCAN": {"vacuum_step_hafnia_less_silica_eV": -0.923, "slab_gap_eV": 4.152, "highest_filled_state_shares": {"Si": 0.0, "O": 0.95, "Hf": 0.05, "Ge": 0.0, "B": 0.0}, "lowest_empty_state_shares": {"Si": 0.03, "O": 0.57, "Hf": 0.18, "Ge": 0.2, "B": 0.02}, "threshold_shift_V": -1.099, "largest_force_left_eV_per_angstrom": 0.098, "dopants": {"B": {"effective_coordination_number": 3.36, "oxygen_bond_angstrom": 1.425, "share_of_its_oxygens_on_Si": 0.0, "share_of_its_oxygens_on_Hf": 0.86}, "Ge": {"effective_coordination_number": 4.0, "oxygen_bond_angstrom": 1.761, "share_of_its_oxygens_on_Si": 0.36, "share_of_its_oxygens_on_Hf": 0.55}}, "Si_O_Si_bridges": 42, "oxygens_on_one_Si": 12, "O_O_bonds": 0}, "structure_from_the_learned_potentials": {"cell_angstrom": [10.5, 10.5, 29.0], "elements": "Si O Si O Si O Si Si O O O Si O Si O O O Si O O O O Si O Si O O O O Si O O O O O O Si Si Si Si Si O O O O O Si O O O O O O O O O Si O O O Si Si O O O Si O Si O O Si Si O O Hf Hf O O Hf O Hf O O O O Hf Hf O Hf O Hf O O Hf O O O O O Hf O Hf O O O O Hf O O O O Hf O O Hf O O Hf Hf O O Hf O Hf Hf O Hf O O O Hf O O O Hf O O O O O O Hf Hf O O Ge Ge O O Ge B O O Ge O O Ge O O O B O O O O O Ge", "tags": "01010000111111011111110110011001001011101000011110000010000101001101001012122112212112211222111221112121111122121111221112221212122122122212122211111111111111111111111", "positions_angstrom": [[3.743, 9.258, 7.261], [4.201, 2.397, 11.03], [0.996, 9.025, 6.419], [2.464, 0.82, 12.571], [5.669, 6.847, 7.427], [3.729, 0.395, 7.474], [1.188, 6.043, 6.1], [9.689, 3.949, 5.868], [8.287, 7.708, 10.808], [1.675, 10.146, 10.279], [8.066, 0.743, 13.281], [8.581, 0.299, 8.971], [1.811, 5.723, 11.792], [1.637, 4.424, 10.868], [6.398, 7.084, 8.852], [7.969, 7.208, 13.658], [3.627, 2.96, 13.482], [9.15, 3.961, 11.21], [0.064, 4.423, 10.042], [8.344, 9.135, 8.654], [6.011, 3.656, 12.439], [2.711, 4.145, 9.695], [3.985, 4.706, 6.221], [10.489, 0.146, 12.309], [2.167, 2.328, 13.067], [5.349, 4.508, 5.295], [6.988, 3.467, 7.129], [8.66, 0.442, 10.569], [1.534, 3.157, 11.818], [10.188, 5.199, 8.534], [9.614, 4.097, 7.496], [1.067, 2.357, 14.228], [8.946, 6.193, 8.819], [3.477, 3.138, 6.46], [0.524, 4.199, 16.254], [4.702, 2.614, 8.541], [4.884, 2.496, 12.503], [8.301, 6.721, 12.149], [4.206, 3.451, 9.808], [4.295, 1.884, 7.157], [9.101, 0.944, 12.056], [2.595, 9.152, 6.112], [4.532, 5.652, 7.472], [8.241, 4.316, 5.163], [0.747, 9.041, 8.03], [5.235, 4.645, 10.128], [9.404, 4.298, 16.281], [6.81, 6.037, 11.77], [9.005, 5.848, 15.919], [8.18, 1.117, 6.125], [0.695, 7.567, 5.753], [9.844, 1.242, 8.134], [0.072, 10.287, 5.931], [0.232, 5.026, 5.282], [1.956, 8.755, 12.463], [2.716, 5.594, 5.696], [6.854, 4.629, 5.978], [5.634, 1.477, 6.344], [7.288, 1.22, 8.536], [8.582, 3.215, 15.454], [9.772, 1.103, 6.483], [7.99, 7.565, 9.237], [5.046, 8.304, 6.924], [3.22, 8.6, 8.654], [7.754, 3.946, 10.419], [6.443, 4.619, 11.196], [6.85, 6.189, 6.487], [1.723, 8.842, 9.304], [0.929, 5.877, 7.711], [10.278, 2.436, 5.684], [1.497, 10.222, 11.907], [7.044, 1.832, 7.04], [4.058, 10.061, 17.539], [3.124, 3.102, 21.824], [4.563, 3.759, 16.169], [1.875, 6.594, 23.411], [5.978, 4.849, 23.834], [6.904, 4.425, 19.757], [3.507, 10.216, 19.414], [0.728, 4.845, 23.837], [1.875, 3.096, 23.41], [4.612, 1.24, 20.15], [8.373, 3.096, 21.825], [5.297, 2.692, 17.824], [5.513, 1.106, 12.933], [9.787, 8.344, 22.306], [7.125, 3.097, 23.411], [7.608, 1.536, 18.782], [0.57, 0.784, 18.712], [0.731, 8.345, 23.831], [4.537, 8.348, 22.306], [5.652, 10.098, 22.021], [0.53, 8.008, 16.798], [7.267, 2.567, 16.934], [5.309, 7.594, 16.074], [0.73, 1.347, 23.834], [8.372, 6.6, 21.824], [9.779, 1.395, 20.115], [7.74, 0.728, 15.987], [3.578, 6.289, 19.07], [3.171, 4.85, 23.783], [7.203, 6.612, 16.845], [0.401, 6.593, 22.021], [1.525, 9.544, 19.055], [8.666, 6.836, 18.338], [9.379, 9.934, 17.992], [7.679, 6.231, 19.968], [6.491, 4.739, 16.652], [0.403, 3.097, 22.02], [3.122, 10.096, 21.823], [8.873, 3.774, 17.797], [9.788, 4.845, 22.307], [9.421, 4.953, 20.237], [5.955, 6.901, 18.615], [7.984, 9.998, 19.631], [9.949, 9.559, 14.958], [8.422, 1.35, 23.782], [1.874, 10.095, 23.408], [9.635, 7.56, 14.694], [3.588, 4.621, 17.888], [9.548, 8.602, 20.188], [9.788, 1.347, 22.307], [5.98, 1.347, 23.836], [7.124, 6.597, 23.409], [3.97, 3.012, 19.273], [3.172, 8.347, 23.781], [0.166, 7.797, 18.739], [3.172, 1.348, 23.776], [4.466, 8.354, 19.825], [8.419, 4.848, 23.779], [4.537, 4.848, 22.307], [4.228, 4.803, 20.231], [8.423, 8.347, 23.783], [8.372, 10.098, 21.825], [8.455, 3.223, 19.746], [5.651, 3.097, 22.022], [3.122, 6.597, 21.824], [5.98, 8.35, 23.833], [2.952, 2.603, 16.221], [0.399, 10.096, 22.021], [3.03, 9.086, 15.226], [4.54, 1.347, 22.305], [7.126, 10.097, 23.412], [5.651, 6.599, 22.019], [6.92, 8.22, 20.358], [1.262, 2.634, 15.936], [6.599, 0.914, 14.334], [4.238, 5.563, 15.311], [6.421, 9.385, 18.507], [1.943, 7.828, 15.78], [4.262, 6.661, 16.037], [3.184, 7.026, 16.885], [9.45, 2.548, 11.859], [1.104, 7.337, 11.892], [5.957, 2.354, 15.285], [5.749, 9.972, 14.954], [4.59, 9.356, 16.038], [1.67, 6.661, 19.229], [2.354, 1.638, 19.058], [9.215, 5.26, 12.12], [5.957, 8.273, 19.284], [10.018, 7.493, 12.583], [8.074, 8.305, 16.1], [1.122, 7.579, 10.126], [0.38, 1.46, 16.884], [1.151, 6.991, 14.503], [8.85, 9.898, 16.249]]}, "structure_after_r2SCAN": {"cell_angstrom": [10.5, 10.5, 29.0], "elements": "Si O Si O Si O Si Si O O O Si O Si O O O Si O O O O Si O Si O O O O Si O O O O O O Si Si Si Si Si O O O O O Si O O O O O O O O O Si O O O Si Si O O O Si O Si O O Si Si O O Hf Hf O O Hf O Hf O O O O Hf Hf O Hf O Hf O O Hf O O O O O Hf O Hf O O O O Hf O O O O Hf O O Hf O O Hf Hf O O Hf O Hf Hf O Hf O O O Hf O O O Hf O O O O O O Hf Hf O O Ge Ge O O Ge B O O Ge O O Ge O O O B O O O O O Ge", "tags": "01010000111111011111110110011001001011101000011110000010000101001101001012122112212112211222111221112121111122121111221112221212122122122212122211111111111111111111111", "positions_angstrom": [[3.743, 9.258, 7.261], [4.352, 2.345, 11.006], [0.996, 9.025, 6.419], [2.637, 0.826, 12.452], [5.669, 6.847, 7.427], [3.729, 0.395, 7.474], [1.188, 6.043, 6.1], [9.689, 3.949, 5.868], [8.313, 7.69, 10.82], [1.724, 10.174, 10.21], [8.262, 0.679, 13.239], [8.59, 0.296, 8.961], [1.965, 5.723, 11.725], [1.726, 4.413, 10.852], [6.398, 7.084, 8.852], [8.161, 7.163, 13.694], [3.815, 2.928, 13.422], [9.243, 3.962, 11.182], [0.134, 4.422, 10.028], [8.333, 9.133, 8.658], [6.204, 3.557, 12.393], [2.787, 4.098, 9.688], [3.985, 4.706, 6.221], [10.645, 0.171, 12.26], [2.354, 2.308, 13.015], [5.349, 4.508, 5.295], [6.988, 3.467, 7.129], [8.736, 0.433, 10.549], [1.63, 3.175, 11.839], [10.188, 5.199, 8.534], [9.614, 4.097, 7.496], [1.34, 2.255, 14.242], [8.946, 6.193, 8.819], [3.477, 3.138, 6.46], [0.957, 4.149, 16.196], [4.702, 2.614, 8.541], [5.059, 2.42, 12.466], [8.398, 6.699, 12.159], [4.285, 3.437, 9.828], [4.295, 1.884, 7.157], [9.254, 0.937, 12.006], [2.595, 9.152, 6.112], [4.532, 5.652, 7.472], [8.241, 4.316, 5.163], [0.747, 9.041, 8.03], [5.312, 4.633, 10.155], [9.83, 4.191, 16.183], [6.905, 5.993, 11.819], [9.401, 5.724, 15.775], [8.18, 1.117, 6.125], [0.695, 7.567, 5.753], [9.844, 1.242, 8.134], [0.072, 10.287, 5.931], [0.232, 5.026, 5.282], [2.126, 8.787, 12.386], [2.716, 5.594, 5.696], [6.854, 4.629, 5.978], [5.634, 1.477, 6.344], [7.288, 1.22, 8.536], [9.033, 3.068, 15.386], [9.772, 1.103, 6.483], [7.991, 7.564, 9.251], [5.046, 8.304, 6.924], [3.22, 8.6, 8.654], [7.861, 3.97, 10.37], [6.55, 4.594, 11.191], [6.85, 6.189, 6.487], [1.733, 8.833, 9.296], [0.929, 5.877, 7.711], [10.278, 2.436, 5.684], [1.638, 10.237, 11.836], [7.044, 1.832, 7.04], [4.579, 9.815, 17.46], [3.858, 2.956, 21.731], [5.027, 3.64, 16.129], [2.609, 6.448, 23.318], [6.712, 4.703, 23.741], [7.561, 4.326, 19.769], [4.104, 10.063, 19.355], [1.462, 4.699, 23.744], [2.61, 2.95, 23.318], [5.236, 1.096, 20.059], [9.107, 2.95, 21.732], [5.794, 2.526, 17.773], [5.666, 1.031, 12.926], [10.521, 8.198, 22.213], [7.859, 2.951, 23.318], [8.197, 1.431, 18.754], [1.159, 0.595, 18.632], [1.465, 8.199, 23.738], [5.272, 8.202, 22.213], [6.386, 9.952, 21.928], [0.968, 7.79, 16.63], [7.742, 2.417, 16.904], [5.718, 7.4, 15.988], [1.464, 1.201, 23.74], [9.106, 6.454, 21.731], [10.426, 1.248, 20.039], [8.087, 0.59, 15.995], [4.241, 6.147, 19.061], [3.905, 4.704, 23.69], [7.658, 6.464, 16.783], [1.135, 6.447, 21.928], [2.128, 9.353, 18.918], [9.24, 6.672, 18.214], [9.914, 9.8, 17.916], [8.353, 6.123, 19.897], [6.935, 4.597, 16.612], [1.137, 2.951, 21.927], [3.856, 9.95, 21.73], [9.322, 3.7, 17.705], [10.522, 4.699, 22.214], [10.124, 4.813, 20.123], [6.518, 6.788, 18.576], [8.601, 9.861, 19.585], [10.284, 9.463, 14.904], [9.156, 1.204, 23.689], [2.608, 9.949, 23.315], [9.927, 7.485, 14.609], [4.152, 4.52, 17.859], [10.207, 8.41, 20.086], [10.522, 1.201, 22.214], [6.714, 1.201, 23.743], [7.858, 6.452, 23.316], [4.518, 2.854, 19.252], [3.906, 8.201, 23.688], [0.795, 7.613, 18.613], [3.906, 1.202, 23.683], [5.108, 8.237, 19.821], [9.153, 4.702, 23.686], [5.272, 4.702, 22.214], [4.89, 4.656, 20.16], [9.157, 8.201, 23.69], [9.106, 9.952, 21.732], [9.095, 3.108, 19.664], [6.385, 2.951, 21.929], [3.856, 6.451, 21.731], [6.714, 8.204, 23.74], [3.378, 2.528, 16.185], [1.133, 9.95, 21.928], [3.439, 8.941, 15.086], [5.274, 1.201, 22.212], [7.86, 9.951, 23.319], [6.385, 6.453, 21.926], [7.567, 8.078, 20.302], [1.692, 2.577, 15.912], [6.827, 0.816, 14.265], [4.734, 5.36, 15.124], [6.995, 9.299, 18.504], [2.337, 7.654, 15.548], [4.675, 6.461, 15.849], [3.538, 6.799, 16.596], [9.557, 2.544, 11.804], [1.278, 7.332, 11.918], [6.353, 2.253, 15.231], [6.136, 9.803, 14.847], [4.995, 9.132, 15.923], [2.326, 6.54, 19.134], [2.935, 1.447, 19.029], [9.316, 5.243, 12.11], [6.562, 8.167, 19.258], [10.155, 7.482, 12.517], [8.442, 8.206, 16.102], [1.171, 7.581, 10.141], [0.863, 1.407, 16.897], [1.464, 6.949, 14.222], [9.222, 9.795, 16.23]]}, "run_times": ["melt and quench of 2 cells with the learned potential PET-MAD, 64 runs (167 atoms): 2,628 to 5,734 s each on 4 vCPUs (AMD EPYC, Intel Xeon).", "r²SCAN relaxation, 127 runs (167 atoms): 89 to 947 s each on 16 vCPUs (AMD EPYC, Intel Xeon).", "HSE06 single point, 4 runs (167 atoms): 550 to 1,149 s each on 16 vCPUs (AMD EPYC, Intel Xeon)."]}